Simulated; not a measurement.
{"material": "amorphous SiO₂/largely crystalline HfO₂ with an oxide layer of 50% Dy and 50% Po", "family": "dipole layers between amorphous silica and largely crystalline hafnia", "design": {"dopant": "Dy", "codopant": "Po", "share": 50}, "added_cations_1e14_per_cm2": {"Dy": 3.63, "Po": 3.63}, "method": "Learned potentials made this structure. NEP89 quenched the two films, and PET-MAD relaxed them, and then, with every mass set to 25 u, melted the middle of the stack at 5000 K, held it at 3200 K for 4.5 ps, cooled it to 1400 K in 9 ps and then to 100 K, and relaxed it. r²SCAN in our DFT code at 500 eV (PAW, Γ point, dipole correction) then relaxed it for up to 12 steps, towards 0.12 eV/Å. Atoms tagged 0 stayed where the potentials put them, and those tagged 2 moved as one body. The undoped stacks' and crystalline oxides' values were calculated beforehand in our DFT code, with the same PAW files. A threshold shift is the vacuum step of a blank, which is the same stack with a layer of HfO₂, less this stack's. The learned potential is poor for open 4f shells, so it melted Y in place of Dy, and only the DFT relaxation tells the two apart. There Dy is trivalent, with its 4f electrons held in the core, so their levels are left out of the gap.", "check_against_measurements": "This method missed its check: for six elements, differences between mean shifts were 0.32 V off, where 0.25 was allowed and predicting no change gives 0.44. That supports a large change's direction, and not its size. The other quantities are unchecked. Measured with Dy alone, in other stacks: about −0.25 V from a 1 nm cap, of which an unknown share reached the interface (Van Elshocht et al., Journal of Vacuum Science and Technology B 27, 209, 2009). No measured shift was compared for Po.", "limits": "There is no silicon channel, gate metal or fixed charge, and the layer was put at the interface by hand. The potentials have no explicit long-range electrostatics. PET-MAD's energies favour large dipoles more than r²SCAN's do, so it probably exaggerates differences between layers. The slab's free faces can set its gap. The melt's height is fixed by an assumed volume for each oxide, which the added thickness mostly repeats.", "note": "This is one small glass. Its step scatters from glass to glass by 0.6 to 1.2 V, depending on the layer, so only the mean of many is a prediction. A state's shares are as our DFT code divides it among the atoms, and another division would give other shares.", "caution": "Some of these results are doubtful; see the notes after them.", "zero_of_the_shifts": "The blank only adds HfO₂ to HfO₂, which should shift nothing, yet its vacuum step lies 0.26 ± 0.05 V from that of the stack with no layer, for an unknown cause. So the zero of these shifts is unsure by about that much, and those from the blank were mostly more negative than the measured ones.", "threshold_shift_of_all_cells_V": {"mean": -0.681, "standard_error": 0.073, "cells": 126, "mean_from_the_stack_with_no_layer": -0.402}, "r2SCAN": {"vacuum_step_hafnia_less_silica_eV": -1.726, "slab_gap_eV": 2.805, "highest_filled_state_shares": {"O": 0.92, "Si": 0.04, "Hf": 0.01, "Dy": 0.0, "Po": 0.03}, "lowest_empty_state_shares": {"O": 0.43, "Si": 0.03, "Hf": 0.0, "Dy": 0.01, "Po": 0.54}, "threshold_shift_V": 0.36, "largest_force_left_eV_per_angstrom": 0.102, "dopants": {"Dy": {"effective_coordination_number": 4.93, "oxygen_bond_angstrom": 2.25, "share_of_its_oxygens_on_Si": 0.5, "share_of_its_oxygens_on_Hf": 0.45}, "Po": {"effective_coordination_number": 3.18, "oxygen_bond_angstrom": 2.038, "share_of_its_oxygens_on_Si": 0.31, "share_of_its_oxygens_on_Hf": 0.31}}, "Si_O_Si_bridges": 43, "oxygens_on_one_Si": 11, "O_O_bonds": 0}, "structure_from_the_learned_potentials": {"cell_angstrom": [10.5, 10.5, 29.0], "elements": "O O O O O Si Si O Si Si Si Si O O O O O O Si O O O Si O Si Si O Si Si O O O O O O Si O O O O Si O O O O Si Si Si O O O Si Si Si O O O O O O O Si O O O Si O O Si Si O O Hf O O O Hf Hf O O O O Hf O O Hf O O Hf O Hf O O O Hf O O O O O Hf Hf O O O O O O O Hf O O O O O O O Hf Hf Hf Hf O O O O O Hf O O Hf Hf O O Hf Hf O O Hf Hf O Hf Hf O O Dy O Po O Po Dy O O O O O O O O O O Po O Po Dy Dy O", "tags": "0001110111010010110000111011001110100011000101001010110000100111100011111221121121211121112222111222211222222112111211222111222222121121121112211111111111111111111111", "positions_angstrom": [[0.65, 7.372, 8.475], [7.923, 1.244, 8.704], [8.606, 9.774, 5.691], [4.933, 10.139, 12.431], [7.312, 3.902, 12.523], [7.63, 6.977, 9.881], [7.054, 9.508, 6.134], [6.368, 7.708, 10.502], [8.235, 2.813, 9.08], [3.172, 6.281, 12.882], [3.577, 5.791, 7.066], [4.878, 6.113, 15.306], [9.646, 9.429, 7.999], [1.666, 3.479, 5.139], [8.945, 7.928, 10.004], [0.365, 2.667, 7.237], [4.785, 1.223, 15.045], [0.975, 5.094, 10.229], [6.63, 6.561, 6.869], [2.725, 1.775, 6.761], [2.504, 6.864, 6.467], [7.392, 6.573, 8.314], [3.107, 3.314, 12.006], [2.832, 10.468, 11.036], [8.378, 5.101, 12.235], [6.426, 0.661, 8.441], [5.582, 0.396, 9.749], [3.439, 0.327, 12.496], [10.016, 9.482, 6.431], [9.395, 3.806, 5.366], [9.641, 3.077, 9.907], [8.056, 5.684, 10.768], [2.133, 7.372, 13.644], [0.58, 0.2, 6.248], [7.057, 1.42, 11.986], [1.262, 1.297, 7.25], [8.175, 3.65, 7.679], [7.003, 2.709, 5.44], [6.937, 3.201, 10.028], [3.1, 6.522, 11.222], [0.353, 3.848, 6.09], [1.536, 0.612, 8.679], [5.041, 6.431, 7.158], [10.247, 4.912, 15.673], [3.737, 4.37, 6.32], [0.24, 3.8, 10.92], [5.783, 1.675, 5.749], [3.136, 2.977, 5.755], [8.345, 6.047, 13.502], [4.432, 2.27, 5.022], [1.421, 2.919, 11.587], [7.929, 3.869, 6.093], [2.585, 5.329, 10.079], [2.018, 9.945, 9.68], [6.676, 9.743, 7.707], [6.801, 7.912, 5.964], [5.627, 1.62, 7.384], [6.175, 0.134, 5.308], [1.55, 1.254, 18.375], [0.434, 5.36, 6.707], [0.163, 8.031, 6.014], [10.198, 8.478, 9.189], [0.646, 9.269, 10.236], [3.152, 1.856, 12.894], [9.851, 4.365, 12.187], [0.928, 6.899, 6.92], [2.892, 5.455, 8.498], [7.207, 5.324, 5.982], [6.459, 2.889, 11.545], [1.977, 8.786, 14.489], [3.372, 4.003, 10.526], [2.856, 4.67, 13.037], [10.165, 2.485, 18.666], [1.45, 0.042, 21.965], [10.194, 8.147, 23.975], [6.707, 6.232, 20.204], [6.566, 7.666, 18.442], [3.197, 1.458, 22.448], [6.246, 6.684, 15.979], [6.701, 1.145, 20.273], [6.699, 0.089, 23.92], [4.953, 3.114, 12.062], [10.195, 6.707, 22.452], [8.476, 1.092, 18.345], [8.086, 8.682, 14.766], [8.584, 5.221, 19.832], [4.946, 7.822, 22.161], [1.308, 9.028, 18.117], [1.478, 10.286, 19.776], [5.323, 3.636, 18.971], [4.947, 9.295, 23.55], [8.458, 5.293, 21.966], [3.196, 0.089, 23.921], [8.443, 7.819, 22.164], [3.275, 2.487, 18.74], [3.234, 1.11, 20.342], [1.356, 3.812, 18.212], [6.693, 8.148, 23.978], [4.946, 2.573, 22.158], [6.698, 5.338, 23.92], [4.947, 4.044, 23.549], [1.464, 5.193, 19.802], [1.482, 2.878, 14.882], [10.199, 5.338, 23.925], [3.197, 5.34, 23.923], [3.197, 8.149, 23.976], [8.458, 0.042, 21.966], [1.449, 5.292, 21.966], [10.199, 0.087, 23.923], [10.249, 7.767, 18.479], [10.267, 4.01, 20.091], [8.447, 2.57, 22.163], [3.094, 6.452, 20.4], [10.155, 9.184, 19.978], [1.543, 6.473, 18.135], [1.446, 7.82, 22.165], [8.428, 6.403, 18.167], [3.175, 7.997, 17.754], [3.195, 6.709, 22.45], [6.694, 6.709, 22.452], [1.447, 9.294, 23.551], [3.216, 9.136, 19.645], [8.218, 3.574, 18.819], [4.566, 6.587, 13.718], [4.951, 0.046, 21.965], [10.199, 2.897, 23.972], [8.447, 9.293, 23.55], [6.695, 2.899, 23.974], [1.45, 2.57, 22.161], [1.449, 4.043, 23.55], [8.407, 10.263, 19.811], [3.199, 2.898, 23.975], [6.667, 9.024, 19.965], [4.738, 5.296, 19.914], [6.696, 1.46, 22.45], [10.221, 6.524, 20.205], [10.034, 7.796, 16.395], [8.45, 4.044, 23.55], [4.926, 10.23, 19.742], [3.102, 3.984, 20.072], [6.698, 2.264, 18.41], [10.198, 1.457, 22.449], [4.948, 5.294, 21.964], [4.814, 4.472, 15.258], [2.754, 1.153, 15.616], [3.066, 8.955, 9.016], [7.066, 10.203, 13.072], [4.795, 6.598, 18.433], [5.969, 2.803, 14.734], [4.771, 9.049, 10.285], [3.3, 2.863, 16.788], [5.078, 8.986, 17.921], [2.693, 10.041, 13.693], [0.478, 9.454, 14.547], [10.209, 1.211, 20.282], [8.382, 8.945, 18.05], [7.769, 0.844, 14.551], [9.992, 2.147, 16.593], [3.516, 6.45, 16.178], [6.883, 2.819, 16.504], [9.992, 3.09, 14.837], [4.879, 1.152, 18.313], [9.363, 9.707, 15.923], [8.444, 6.501, 15.54], [2.09, 4.661, 16.31], [2.73, 8.981, 15.931]]}, "structure_after_r2SCAN": {"cell_angstrom": [10.5, 10.5, 29.0], "elements": "O O O O O Si Si O Si Si Si Si O O O O O O Si O O O Si O Si Si O Si Si O O O O O O Si O O O O Si O O O O Si Si Si O O O Si Si Si O O O O O O O Si O O O Si O O Si Si O O Hf O O O Hf Hf O O O O Hf O O Hf O O Hf O Hf O O O Hf O O O O O Hf Hf O O O O O O O Hf O O O O O O O Hf Hf Hf Hf O O O O O Hf O O Hf Hf O O Hf Hf O O Hf Hf O Hf Hf O O Dy O Po O Po Dy O O O O O O O O O O Po O Po Dy Dy O", "tags": "0001110111010010110000111011001110100011000101001010110000100111100011111221121121211121112222111222211222222112111211222111222222121121121112211111111111111111111111", "positions_angstrom": [[0.65, 7.372, 8.475], [7.923, 1.244, 8.704], [8.606, 9.774, 5.691], [4.852, 9.871, 12.417], [7.219, 3.799, 12.474], [7.633, 6.927, 9.881], [7.054, 9.508, 6.134], [6.387, 7.67, 10.545], [8.179, 2.807, 9.056], [2.931, 6.028, 12.765], [3.577, 5.791, 7.066], [4.485, 5.662, 15.149], [9.646, 9.429, 7.999], [1.666, 3.479, 5.139], [8.941, 7.887, 10.02], [0.365, 2.667, 7.237], [4.134, 0.707, 15.01], [0.895, 4.939, 10.176], [6.63, 6.561, 6.869], [2.725, 1.775, 6.761], [2.504, 6.864, 6.467], [7.392, 6.573, 8.314], [2.985, 3.088, 11.851], [2.897, 10.296, 10.931], [8.318, 4.961, 12.089], [6.426, 0.661, 8.441], [5.586, 0.315, 9.743], [3.337, 0.08, 12.468], [10.016, 9.482, 6.431], [9.395, 3.806, 5.366], [9.576, 2.964, 9.866], [8.049, 5.535, 10.607], [1.795, 7.07, 13.417], [0.58, 0.2, 6.248], [6.976, 1.328, 11.888], [1.262, 1.297, 7.25], [8.175, 3.65, 7.679], [7.003, 2.709, 5.44], [6.852, 3.168, 9.966], [3.007, 6.318, 11.137], [0.353, 3.848, 6.09], [1.536, 0.612, 8.679], [5.041, 6.431, 7.158], [9.571, 4.342, 15.413], [3.737, 4.37, 6.32], [0.176, 3.64, 10.865], [5.783, 1.675, 5.749], [3.136, 2.977, 5.755], [8.267, 6.046, 13.218], [4.432, 2.27, 5.022], [1.323, 2.674, 11.454], [7.929, 3.869, 6.093], [2.502, 5.165, 10.012], [1.997, 9.883, 9.6], [6.676, 9.743, 7.707], [6.801, 7.912, 5.964], [5.627, 1.62, 7.384], [6.175, 0.134, 5.308], [1.243, 0.579, 17.823], [0.434, 5.36, 6.707], [0.163, 8.031, 6.014], [10.175, 8.456, 9.182], [0.632, 9.251, 10.217], [3.107, 1.644, 12.752], [9.766, 4.168, 12.133], [0.928, 6.899, 6.92], [2.892, 5.455, 8.498], [7.207, 5.324, 5.982], [6.364, 2.804, 11.469], [1.649, 8.474, 14.259], [3.235, 3.784, 10.371], [2.644, 4.412, 12.896], [9.588, 1.922, 18.313], [0.922, -0.629, 21.593], [9.666, 7.476, 23.603], [6.184, 5.572, 19.824], [6.03, 6.999, 18.04], [2.669, 0.787, 22.076], [5.798, 6.314, 15.91], [6.193, 0.494, 19.914], [6.171, -0.583, 23.548], [4.839, 2.996, 11.917], [9.667, 6.036, 22.079], [7.952, 0.44, 17.973], [7.658, 8.332, 14.483], [8.061, 4.602, 19.479], [4.418, 7.15, 21.789], [0.8, 8.415, 17.774], [0.987, 9.707, 19.372], [4.834, 2.995, 18.659], [4.419, 8.624, 23.178], [7.93, 4.622, 21.594], [2.668, -0.582, 23.549], [7.915, 7.148, 21.792], [2.873, 1.88, 18.38], [2.7, 0.49, 19.97], [0.676, 3.214, 17.848], [6.165, 7.476, 23.606], [4.418, 1.902, 21.786], [6.17, 4.666, 23.548], [4.419, 3.373, 23.176], [0.911, 4.542, 19.45], [0.932, 2.433, 14.563], [9.671, 4.667, 23.553], [2.669, 4.668, 23.551], [2.669, 7.478, 23.604], [7.93, -0.63, 21.594], [0.921, 4.62, 21.594], [9.671, -0.584, 23.551], [9.757, 7.137, 18.138], [9.711, 3.37, 19.806], [7.919, 1.899, 21.791], [2.549, 5.802, 20.026], [9.638, 8.557, 19.613], [1.009, 5.844, 17.773], [0.918, 7.149, 21.792], [7.966, 5.799, 17.825], [2.68, 7.426, 17.445], [2.667, 6.038, 22.078], [6.166, 6.037, 22.079], [0.919, 8.623, 23.178], [2.705, 8.516, 19.322], [7.718, 2.945, 18.461], [4.289, 6.321, 13.631], [4.423, -0.626, 21.593], [9.671, 2.226, 23.6], [7.919, 8.622, 23.178], [6.167, 2.228, 23.602], [0.922, 1.899, 21.789], [0.921, 3.372, 23.178], [7.878, 9.596, 19.45], [2.671, 2.227, 23.603], [6.178, 8.384, 19.595], [4.208, 4.665, 19.561], [6.168, 0.789, 22.078], [9.702, 5.885, 19.85], [9.612, 7.281, 16.038], [7.922, 3.372, 23.178], [4.435, 9.584, 19.389], [2.563, 3.354, 19.673], [6.199, 1.622, 18.061], [9.67, 0.786, 22.076], [4.42, 4.623, 21.592], [4.695, 4.07, 15.008], [2.022, 0.692, 15.528], [3.007, 8.898, 8.864], [6.959, 9.96, 12.706], [4.261, 5.991, 18.111], [5.373, 2.167, 14.522], [4.726, 8.942, 10.104], [2.776, 2.516, 16.495], [4.568, 8.381, 17.614], [2.397, 9.726, 13.462], [0.211, 9.256, 14.473], [9.784, 0.592, 19.849], [7.894, 8.334, 17.657], [7.292, 0.452, 14.36], [9.53, 1.511, 16.217], [3.032, 5.878, 15.895], [6.415, 2.237, 16.199], [9.448, 2.552, 14.525], [4.404, 0.527, 17.957], [8.912, 9.223, 15.745], [7.982, 6.072, 15.264], [1.451, 4.202, 16.03], [2.398, 8.518, 15.697]]}, "notes_on_the_results": {"known_limit": "Where our DFT code holds a lanthanide's 4f shell in the core, it uses pslibrary's PAW files with an added f projector. That projector was set by agreement with VASP, so a repeat in VASP isn't wholly independent. "}, "run_times": ["melt and quench of 2 cells with the learned potential PET-MAD, 64 runs (166 atoms): 2,064 to 7,037 s each on 4 vCPUs (AMD EPYC, Intel Xeon).", "r²SCAN relaxation in our DFT code, 128 runs (166 atoms): 518 to 2,985 s each on 16 vCPUs (AMD EPYC, Intel Xeon).", "HSE06 single point in our DFT code, 4 runs (166 atoms): 875 to 1,582 s each on 16 vCPUs (AMD EPYC, Intel Xeon)."]}